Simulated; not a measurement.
{"material": "amorphous Al₀.₅Ge₀.₅O₁.₂₇N₀.₃₂ on GaN", "family": "amorphous insulators on GaN and silicon carbide", "design": {"channel": "GaN", "host": "Al", "guest": "Ge", "share": 0.5, "nitrogen": 0.2}, "what": "one cell of amorphous Al₀.₅Ge₀.₅O₁.₂₇N₀.₃₂", "formula": "Al23Ge23N15O58", "method": "Quenched from the melt with the learned potential PET-MAD, which also gave the vibrations, and relaxed with its cell in r²SCAN (our DFT code). The gap with vibrations is from one snapshot, so its difference from the gap at rest is noisy. A gap is at Γ. It passes over one filled level for every 20 anions, and up to as many empty ones that are spread over fewer than ten atoms. The optical permittivity is from r²SCAN in VASP.", "check_against_measurements": {"summary": "Barriers for holes were compared with 18 photoemission values from three groups, mostly of simple oxides on GaN. A change of insulator within one group's values was 0.63 eV off, against 1.03 eV for predicting no change, but among the metal oxides alone it was hardly better than predicting no change. Barriers for electrons failed the same check (1.6 eV off, no better than no change), and oxynitrides, the interface's own dipole and the other properties are unchecked.", "properties": {"barrier for holes": {"bar": "missed, with an error in a change of 0.63 eV, where 0.5 was allowed and predicting no change gives 1.03", "least_change_taken_as_resolved": "0.65 eV"}}, "failed": {"barrier for electrons": "an error in a change of 1.63 eV, against a bar of 0.50 and 1.60 for predicting no change"}}, "known_limit": "Against 12 measured cases on GaN and SiC, ten of this method's conduction edges were within about 0.8 eV, as often high as low. MgO's was about 3 eV too low, and that of an oxide of Al and Ti 1.5 eV too high. So a change in the barrier for electrons between insulators was no better than predicting none.", "caveats": ["By our own rule, a cell is partly crystallised if its cations' strongest Bragg peak is over half a perfect crystal's. Glassy ones have 0.15 to 0.4 of it, and some lie between.", "The hybrid's gaps of these glasses can miss those of real films by about 2 eV either way. Silica's is 9.9 eV against a measured 8.9 (Afanas'ev and Stesmans, 2000), and MgO's barriers on GaN are 2.3 eV for holes and 0.1 for electrons, against a measured 1.2 and 2.8 (Supardan and colleagues, 2019)."], "quench_ps": 13.8, "partly_crystallised": false, "density_g_cm3": 3.338, "optical_permittivity_zz": 2.811, "gap_ev": {"r2scan": 2.671, "hse06": 3.737, "dielectric_dependent_pbe0": 5.508, "dielectric_dependent_pbe0_with_vibrations": 5.646}, "cations": {"Al": {"anions_around": 4.261, "median_bond_angstrom": 1.82}, "Ge": {"anions_around": 4.087, "median_bond_angstrom": 1.801}}, "largest_force_left_ev_angstrom": 0.023, "structure_from_learned_potential": {"lattice_angstrom": [[11.946, 0.0, 0.0], [0.0, 11.946, 0.0], [0.0, 0.0, 11.946]], "sites_fractional": [["N", 0.4517, 0.0311, 0.9334], ["O", 0.5652, 0.4004, 0.4051], ["N", 0.9694, 0.7936, 0.6064], ["O", 0.2156, 0.3591, 0.6599], ["O", 0.3068, 0.5495, 0.7448], ["O", 0.7396, 0.5795, 0.3246], ["O", 0.709, 0.7697, 0.1432], ["Ge", 0.4632, 0.4088, 0.5312], ["O", 0.9192, 0.4706, 0.9491], ["O", 0.3713, 0.7661, 0.6757], ["O", 0.0334, 0.2404, 0.7679], ["N", 0.1249, 0.5954, 0.5759], ["O", 0.75, 0.7108, 0.6499], ["N", 0.9047, 0.7941, 0.2601], ["Al", 0.4432, 0.0051, 0.7787], ["O", 0.1397, 0.613, 0.9672], ["Ge", 0.0701, 0.888, 0.538], ["Al", 0.3974, 0.9122, 0.2175], ["O", 0.0093, 0.0484, 0.6122], ["Ge", 0.7339, 0.0878, 0.0424], ["N", 0.4822, 0.1528, 0.7546], ["Ge", 0.5339, 0.2305, 0.6425], ["Ge", 0.8718, 0.6469, 0.2799], ["Al", 0.3136, 0.9411, 0.9606], ["Ge", 0.3376, 0.3137, 0.9794], ["Ge", 0.5409, 0.9401, 0.0198], ["Al", 0.632, 0.0245, 0.2637], ["O", 0.4151, 0.2642, 0.2687], ["O", 0.7485, 0.4782, 0.7771], ["Al", 0.974, 0.1107, 0.7482], ["Al", 0.1236, 0.3065, 0.1829], ["Al", 0.8436, 0.552, 0.8578], ["O", 0.3084, 0.9382, 0.8071], ["O", 0.0907, 0.7895, 0.4143], ["Ge", 0.3048, 0.1806, 0.2309], ["Ge", 0.116, 0.748, 0.9159], ["Al", 0.2465, 0.7148, 0.2433], ["O", 0.18, 0.2222, 0.2934], ["O", 0.3407, 0.4557, 0.9719], ["N", 0.8284, 0.961, 0.0358], ["Ge", 0.1542, 0.3136, 0.782], ["O", 0.6616, 0.1765, 0.5818], ["Al", 0.468, 0.8426, 0.4026], ["N", 0.6245, 0.1565, 0.3456], ["O", 0.3505, 0.4936, 0.5176], ["Al", 0.6369, 0.489, 0.6972], ["O", 0.6685, 0.5341, 0.5432], ["O", 0.1606, 0.6061, 0.3037], ["N", 0.2391, 0.2301, 0.8835], ["Ge", 0.8329, 0.8268, 0.6666], ["Al", 0.7632, 0.0692, 0.6301], ["O", 0.5293, 0.9185, 0.2911], ["Al", 0.2589, 0.5419, 0.8887], ["Al", 0.0346, 0.8727, 0.2973], ["O", 0.3672, 0.6688, 0.9011], ["O", 0.954, 0.6222, 0.7801], ["N", 0.7954, 0.3422, 0.4145], ["O", 0.3315, 0.0391, 0.2241], ["Ge", 0.9118, 0.9267, 0.9141], ["O", 0.7702, 0.9783, 0.2652], ["O", 0.0101, 0.8302, 0.989], ["Al", 0.0865, 0.6427, 0.4351], ["Ge", 0.7283, 0.2018, 0.4375], ["O", 0.2148, 0.8292, 0.9897], ["O", 0.8213, 0.175, 0.1169], ["O", 0.5462, 0.6137, 0.7], ["O", 0.4311, 0.9388, 0.501], ["Ge", 0.8109, 0.8736, 0.1704], ["Al", 0.0522, 0.5218, 0.2337], ["O", 0.6173, 0.8431, 0.9406], ["O", 0.7694, 0.6544, 0.9357], ["O", 0.8295, 0.1092, 0.4933], ["O", 0.0181, 0.9836, 0.1803], ["O", 0.9343, 0.5767, 0.1681], ["Ge", 0.2412, 0.8465, 0.7043], ["O", 0.0092, 0.0244, 0.8654], ["Al", 0.2379, 0.4989, 0.6207], ["O", 0.4796, 0.2774, 0.9765], ["Ge", 0.7071, 0.4696, 0.4144], ["O", 0.3568, 0.798, 0.3092], ["O", 0.0132, 0.2513, 0.4937], ["Ge", 0.6695, 0.7207, 0.0085], ["O", 0.0262, 0.9795, 0.4154], ["O", 0.5351, 0.9166, 0.7177], ["O", 0.9613, 0.5832, 0.3829], ["Ge", 0.9811, 0.1071, 0.4789], ["O", 0.8307, 0.1121, 0.7445], ["Ge", 0.0419, 0.6741, 0.6778], ["O", 0.1513, 0.8255, 0.2048], ["N", 0.5379, 0.3804, 0.6589], ["Al", 0.6306, 0.6742, 0.5855], ["N", 0.262, 0.2492, 0.098], ["Ge", 0.9431, 0.3059, 0.3762], ["O", 0.049, 0.2005, 0.0934], ["O", 0.9383, 0.1701, 0.313], ["N", 0.2057, 0.9171, 0.5838], ["N", 0.4145, 0.8614, 0.0695], ["O", 0.4513, 0.2535, 0.5084], ["O", 0.1979, 0.0226, 0.024], ["O", 0.5403, 0.7561, 0.5061], ["Al", 0.9433, 0.1153, 0.1718], ["Al", 0.0536, 0.4846, 0.9812], ["Ge", 0.5292, 0.1631, 0.9023], ["Al", 0.5135, 0.2547, 0.3671], ["O", 0.756, 0.9299, 0.5998], ["Al", 0.1128, 0.9069, 0.0858], ["O", 0.6742, 0.1472, 0.9188], ["N", 0.1459, 0.7488, 0.7714], ["Ge", 0.1683, 0.1658, 0.005], ["O", 0.0277, 0.3822, 0.2877], ["O", 0.8436, 0.8535, 0.8114], ["O", 0.3191, 0.6502, 0.135], ["Ge", 0.4134, 0.7039, 0.0414], ["Al", 0.4739, 0.8548, 0.6071], ["O", 0.1417, 0.439, 0.8651], ["N", 0.6077, 0.0376, 0.1125], ["Al", 0.4137, 0.6502, 0.7574], ["O", 0.11, 0.4412, 0.1151], ["O", 0.5468, 0.6449, 0.0432]]}, "structure_after_r2scan": {"lattice_angstrom": [[11.972, -0.015, 0.251], [-0.015, 11.968, -0.02], [0.251, -0.02, 11.911]], "sites_fractional": [["N", 0.4553, 0.0278, 0.933], ["O", 0.5671, 0.4, 0.4057], ["N", 0.9698, 0.7967, 0.6104], ["O", 0.2179, 0.3622, 0.6592], ["O", 0.3028, 0.5545, 0.7434], ["O", 0.7411, 0.5746, 0.319], ["O", 0.7045, 0.7622, 0.1508], ["Ge", 0.4658, 0.4116, 0.5355], ["O", 0.9188, 0.4674, 0.9488], ["O", 0.3718, 0.7683, 0.6729], ["O", 0.0477, 0.2296, 0.7799], ["N", 0.1236, 0.5966, 0.5749], ["O", 0.7484, 0.7145, 0.6381], ["N", 0.9, 0.7946, 0.2623], ["Al", 0.4494, 0.0042, 0.7775], ["O", 0.1388, 0.6124, 0.9647], ["Ge", 0.0706, 0.8902, 0.5371], ["Al", 0.3876, 0.9134, 0.2196], ["O", 0.0087, 0.0483, 0.61], ["Ge", 0.7351, 0.0796, 0.0439], ["N", 0.4933, 0.1504, 0.7564], ["Ge", 0.5369, 0.2349, 0.6445], ["Ge", 0.8725, 0.6465, 0.2783], ["Al", 0.3141, 0.9409, 0.958], ["Ge", 0.3482, 0.3158, 0.9769], ["Ge", 0.5387, 0.9385, 0.0228], ["Al", 0.6232, 0.0232, 0.2654], ["O", 0.4135, 0.2622, 0.2777], ["O", 0.7488, 0.4836, 0.7763], ["Al", 0.9731, 0.1114, 0.749], ["Al", 0.1267, 0.3094, 0.1821], ["Al", 0.8436, 0.5496, 0.8609], ["O", 0.311, 0.9418, 0.8033], ["O", 0.0856, 0.789, 0.4122], ["Ge", 0.3042, 0.1834, 0.2335], ["Ge", 0.1169, 0.7472, 0.9145], ["Al", 0.24, 0.7178, 0.2453], ["O", 0.1765, 0.2257, 0.2931], ["O", 0.3501, 0.4571, 0.9631], ["N", 0.8208, 0.9485, 0.0377], ["Ge", 0.1635, 0.3109, 0.785], ["O", 0.6635, 0.1794, 0.5795], ["Al", 0.4595, 0.8408, 0.403], ["N", 0.6235, 0.1561, 0.3457], ["O", 0.3554, 0.4969, 0.5182], ["Al", 0.6388, 0.4935, 0.698], ["O", 0.6714, 0.5335, 0.5409], ["O", 0.1592, 0.6053, 0.3053], ["N", 0.2526, 0.2322, 0.8825], ["Ge", 0.83, 0.828, 0.668], ["Al", 0.7656, 0.0772, 0.6314], ["O", 0.5175, 0.9195, 0.2899], ["Al", 0.2594, 0.5396, 0.8896], ["Al", 0.0297, 0.8731, 0.2968], ["O", 0.3676, 0.6704, 0.9004], ["O", 0.9557, 0.6253, 0.786], ["N", 0.7955, 0.3393, 0.4138], ["O", 0.3243, 0.041, 0.2236], ["Ge", 0.9061, 0.9148, 0.9149], ["O", 0.758, 0.9724, 0.2698], ["O", 0.0086, 0.827, 0.9889], ["Al", 0.0812, 0.6427, 0.4365], ["Ge", 0.7294, 0.1977, 0.4331], ["O", 0.2131, 0.8303, 0.986], ["O", 0.8259, 0.1663, 0.1114], ["O", 0.5454, 0.6165, 0.6969], ["O", 0.4327, 0.9382, 0.5055], ["Ge", 0.804, 0.869, 0.1752], ["Al", 0.0551, 0.5229, 0.2344], ["O", 0.6156, 0.8376, 0.9461], ["O", 0.7678, 0.6491, 0.944], ["O", 0.8298, 0.1067, 0.4886], ["O", 0.0141, 0.9843, 0.1772], ["O", 0.944, 0.5807, 0.1656], ["Ge", 0.2425, 0.8518, 0.6996], ["O", 0.9966, 0.0155, 0.8593], ["Al", 0.2372, 0.5027, 0.6199], ["O", 0.4896, 0.2774, 0.9739], ["Ge", 0.7091, 0.4659, 0.4118], ["O", 0.347, 0.799, 0.313], ["O", 0.0108, 0.2511, 0.4932], ["Ge", 0.6658, 0.717, 0.0161], ["O", 0.028, 0.9801, 0.4132], ["O", 0.5403, 0.9121, 0.7171], ["O", 0.958, 0.5844, 0.3822], ["Ge", 0.9812, 0.107, 0.4777], ["O", 0.8336, 0.1335, 0.7366], ["Ge", 0.0424, 0.6786, 0.6798], ["O", 0.1486, 0.8285, 0.2028], ["N", 0.5389, 0.3845, 0.662], ["Al", 0.6309, 0.6741, 0.5778], ["N", 0.2699, 0.2512, 0.0984], ["Ge", 0.9437, 0.3062, 0.3771], ["O", 0.0552, 0.2042, 0.092], ["O", 0.9385, 0.1728, 0.3097], ["N", 0.2075, 0.9159, 0.5765], ["N", 0.4082, 0.8618, 0.0704], ["O", 0.4529, 0.256, 0.5157], ["O", 0.1969, 0.0244, 0.0196], ["O", 0.5413, 0.7551, 0.4999], ["Al", 0.9481, 0.1186, 0.1691], ["Al", 0.0507, 0.4845, 0.9837], ["Ge", 0.537, 0.1585, 0.9032], ["Al", 0.5132, 0.2545, 0.3709], ["O", 0.7602, 0.9372, 0.6087], ["Al", 0.1104, 0.9077, 0.0829], ["O", 0.6803, 0.1365, 0.9189], ["N", 0.1451, 0.755, 0.7688], ["Ge", 0.1785, 0.1693, 0.005], ["O", 0.0291, 0.3845, 0.2883], ["O", 0.8331, 0.8453, 0.815], ["O", 0.311, 0.6514, 0.1343], ["Ge", 0.4091, 0.7047, 0.0408], ["Al", 0.4805, 0.8539, 0.6062], ["O", 0.1456, 0.4343, 0.8709], ["N", 0.6033, 0.0377, 0.1142], ["Al", 0.4111, 0.6533, 0.7547], ["O", 0.1133, 0.4422, 0.1131], ["O", 0.5403, 0.6433, 0.0491]]}, "run_times": ["r²SCAN and HSE06 on the channel's crystal in our DFT code (4 atoms): 11 s on 16 vCPUs (Intel Xeon).", "melt, quench and vibrations of the glass with PET-MAD, 6 runs (119 atoms): 2,036 to 2,453 s each on 4 vCPUs (AMD EPYC).", "r²SCAN relaxation of the glass in our DFT code, 6 runs (119 atoms): 156 to 549 s each on 16 vCPUs (AMD EPYC, Intel Xeon).", "levels of the glass in our DFT code, once with HSE06 and twice with dielectric-dependent PBE0, 6 runs (119 atoms): 254 to 769 s each on 16 vCPUs (AMD EPYC, Intel Xeon).", "melt and quench of the insulator on the channel with PET-MAD, 10 runs (306 atoms): 815 to 2,734 s each on 16 vCPUs (AMD EPYC, Intel Xeon).", "r²SCAN relaxation of the stack in our DFT code, 10 runs (396 atoms): 399 to 2,126 s each on 16 vCPUs (AMD EPYC, Intel Xeon)."]}